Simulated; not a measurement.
{"formula": "Mg3N2", "space_group": "C2/m", "property": "spin–orbit splittings at the band edges", "method": {"name": "r²SCAN with spin–orbit coupling", "program": "dft", "known_error": "In our tests on 11 semiconductors with no atom heavier than tellurium, r²SCAN's split-off energies were typically 5% under the measured ones (in Carrier and Wei, arXiv:cond-mat/0403409), while its gaps are usually too narrow, and its spin splittings have had only one test against measurement (Sakano et al., arXiv:1205.3005)."}, "notes": ["The bands, and so the gap, were made self-consistent with spin–orbit coupling, with no atom moved.", "The crystal has an inversion, which with time reversal keeps every level twofold, so no band's spins are split.", "Coordinates of k are in the reciprocal axes of the conventional cell.", "The remaining notes are on the crystal's structure and ground state.", "The gap in r²SCAN is typically 20 to 30% too narrow, by our tests."], "caution": "The crystal's structure or ground state is in some doubt; see the notes after the results.", "structure": {"cell": {"a": 13.246, "b": 3.284, "c": 8.076, "beta": 100.74}, "sites": [["Mg", "2a", 0, 0, 0], ["Mg", "4i", 0.0353, 0, 0.6647], ["Mg", "4i", 0.2901, 0, 0.3782], ["Mg", "4i", 0.3277, 0, 0.0306], ["Mg", "4i", 0.3771, 0, 0.7188], ["N", "4i", 0.1358, 0, 0.4873], ["N", "4i", 0.1896, 0, 0.1371], ["N", "4i", 0.4677, 0, 0.182]], "relaxed_in": "r²SCAN", "starting_structure": "a calculated one from the Alexandria database"}, "values": {"r²SCAN_gap_without_the_coupling_eV": 2.14, "r²SCAN_gap_with_the_coupling_eV": 2.14, "valence_top_at": "near k = (0.02, 0.06, 0)", "conduction_bottom_at": "Γ", "valence_spin_splitting_meV": 0, "valence_spin_splitting_coefficient_α_eV_Å": 0, "conduction_spin_splitting_meV": 0, "conduction_spin_splitting_coefficient_α_eV_Å": 0}, "measured": ["Measured on Mg3N2 (Ia-3): band gap 2.8 eV.", "Measured on Mg3N2 (anti-bixbyite, Ia-3): band gap 2.8 eV."], "ground_state": {"method": "r²SCAN", "program": "dft", "energy_above_hull_meV_per_atom": 92, "magnetic_order": "none"}, "notes_on_the_results": {"notes": ["Without the coupling, neither edge is a threefold level that lies clear of the other bands, so no split-off energy is given.", "The remaining notes are on the crystal's structure and ground state.", "The crystal lies 92 meV per atom above another structure of this formula, one from the Materials Project in space group Ia-3."]}, "run_times": {"this_property": ["r²SCAN+SOC single point with band energies (15 atoms, 60 k-points, with a search for the band edges over many further k-points): 11 s on 16 vCPUs (AMD EPYC)."]}}